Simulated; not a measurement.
{"formula": "C10H10Cl2O3", "space_group": "P2_1", "property": "relaxed structure and formation energy", "method": {"name": "r²SCAN+rVV10", "program": "dft", "known_error": "On molecular and organic crystals with hydrogen in our tests, none with a Hubbard U, it put 14 formation energies 0.1 eV per atom below their measured enthalpies, and made volumes 5% too small, on average. Its competing phases and elements may have used any of our builds. Put on one zero, their energies agreed within 0.13 meV per atom in nine of ten, but about one magnetic run in fifty ended in another state."}, "notes": ["A learned potential took the relaxation's first steps, and DFT finished it. No distortion of lower symmetry was looked for, except any that an order of spins or orbitals brings, so the crystal may be unstable against one.", "The hull is built from a list of measured and predicted phases of these elements, in the same method. Most of those were relaxed by a learned potential and then loosely by DFT, which in a few left the potential's cell as it was.", "The formation energy leaves out zero-point energy, which matters with so much hydrogen.", "The cohesive energy is relative to free atoms, and not to free molecules.", "An organic compound can lie far above the hull and still keep, since its bonds change only over high barriers.", "The groups are judged by their atoms' distances, and leave out bonds to metals.", "A label such as C1 counts that element's sites, in the structure's order.", "The formation energy is relative to graphite, H₂ molecules, O₂ molecules and Cl₂ molecules.", "Our list of phases has no other structure of this formula, so none was compared.", "In a crystal of molecules, the gap in r²SCAN+rVV10 was typically 35 to 45% narrower than by G₀W₀ in our tests."], "values": {"formation_energy_eV_per_atom": -0.296, "energy_above_hull_meV_per_atom": 249, "cohesive_energy_eV_per_atom": 4.76, "band_gap_eV": 4.12, "gap_is_direct": false, "least_direct_gap_eV": 4.16, "density_g_per_cm3": 1.66, "volume_Å3_per_atom": 10.0, "magnetic_order": "none", "covalent_groups_of_non_metals_per_formula_unit": {"C10H10Cl2O3": 1}, "dimensions_of_bonding": 0, "is_polar": true, "nearest_neighbours_Å": {"H–O": 0.97, "C–H": 1.08, "C–O": 1.21, "C–C": 1.38, "C–Cl": 1.74}, "neighbours": {"C1": "2 H at 1.09 Å (106° apart) and 2 C at 1.51 and 1.52 Å (C–C–C 113°)", "C2": "1 O at 1.21 Å and 2 C at 1.51 Å", "C3": "1 H at 1.09 Å, 1 O at 1.43 Å and 2 C at 1.51 and 1.52 Å", "C4": "3 C (2 at 1.40 and 1 at 1.51 Å)", "C5 and C7": "2 C at 1.39 to 1.40 Å (123° apart) and 1 Cl at 1.74 Å", "C6": "2 H at 1.10 Å (107° apart), 1 O at 1.40 Å and 1 C at 1.51 Å (O–C–C 114°)", "C8, C9 and C10": "1 H at 1.08 Å and 2 C at 1.38 to 1.39 Å (C–C–C 119 to 120°)", "H1, H2, H3, H4, H5, H7, H8 and H9": "1 C at 1.08 to 1.10 Å", "H6 and H10": "1 O at 0.97 to 0.98 Å, facing 1 O at 1.87 to 1.93 Å (O–H···O 159 to 160°)", "O1": "1 C at 1.21 Å", "O2 and O3": "1 H at 0.97 to 0.98 Å and 1 C at 1.40 to 1.43 Å", "Cl1 and Cl2": "1 C at 1.74 Å"}, "lowest_mixture_of_other_formulas": [{"formula": "C", "share_of_atoms": 0.38}, {"formula": "(H3O)Cl", "space_group": "R3m", "share_of_atoms": 0.3, "formation_energy_eV_per_atom": -0.969, "structure_is_from": "the Materials Project"}, {"formula": "(H3O)Cl·2H2O", "space_group": "Cc", "share_of_atoms": 0.22, "formation_energy_eV_per_atom": -1.036, "structure_is_from": "the Materials Project"}, {"formula": "CH4", "space_group": "I-43m", "share_of_atoms": 0.1, "formation_energy_eV_per_atom": -0.258, "structure_is_from": "the Materials Project"}], "energy_above_that_mixture_meV_per_atom": 249}, "structure": {"cell": {"a": 7.701, "b": 8.702, "c": 7.964, "beta": 110.52}, "sites": [["C", "2a", 0.0012, 0, 0.2892], ["C", "2a", 0.0862, 0.5861, 0.5967], ["C", "2a", 0.2007, 0.048, 0.3236], ["C", "2a", 0.2445, 0.0656, 0.1536], ["C", "2a", 0.2472, 0.9426, 0.0412], ["C", "2a", 0.2853, 0.5444, 0.6267], ["C", "2a", 0.2855, 0.2097, 0.0985], ["C", "2a", 0.2902, 0.9599, 0.8868], ["C", "2a", 0.3365, 0.1041, 0.8419], ["C", "2a", 0.334, 0.2297, 0.9478], ["H", "2a", 0.0053, 0.3771, 0.6858], ["H", "2a", 0.086, 0.5183, 0.851], ["H", "2a", 0.221, 0.1602, 0.3886], ["H", "2a", 0.2938, 0.4197, 0.6111], ["H", "2a", 0.2885, 0.8614, 0.8032], ["H", "2a", 0.3168, 0.7226, 0.4849], ["H", "2a", 0.3727, 0.118, 0.7233], ["H", "2a", 0.3696, 0.3433, 0.9156], ["H", "2a", 0.3662, 0.571, 0.7683], ["H", "2a", 0.4431, 0.9906, 0.4901], ["O", "2a", 0.0088, 0.6868, 0.4917], ["O", "2a", 0.3219, 0.9412, 0.4467], ["O", "2a", 0.3593, 0.6162, 0.5091], ["Cl", "2a", 0.1965, 0.7583, 0.0939], ["Cl", "2a", 0.2749, 0.3751, 0.2177]], "relaxed_in": "r²SCAN+rVV10", "before_relaxation": {"source": "a measured one from the Crystallography Open Database", "space_group": "P2_1", "cell": {"a": 7.767, "b": 8.785, "c": 8.356, "beta": 112.09}, "sites": [["C", "2a", 0.0022, 0, 0.2868], ["C", "2a", 0.0794, 0.5799, 0.5978], ["C", "2a", 0.2032, 0.0451, 0.323], ["C", "2a", 0.2455, 0.0519, 0.1591], ["C", "2a", 0.2462, 0.9244, 0.0595], ["C", "2a", 0.2689, 0.5233, 0.6141], ["C", "2a", 0.2842, 0.1907, 0.0971], ["C", "2a", 0.2837, 0.9329, 0.9092], ["C", "2a", 0.3244, 0.0726, 0.8552], ["C", "2a", 0.3251, 0.2017, 0.9492], ["H", "2a", 0.0036, 0.3887, 0.6976], ["H", "2a", 0.0745, 0.5239, 0.8351], ["H", "2a", 0.2239, 0.149, 0.3758], ["H", "2a", 0.2599, 0.4135, 0.5855], ["H", "2a", 0.2814, 0.8436, 0.8443], ["H", "2a", 0.305, 0.6905, 0.49], ["H", "2a", 0.3517, 0.0794, 0.7538], ["H", "2a", 0.3534, 0.2979, 0.913], ["H", "2a", 0.3553, 0.5344, 0.7358], ["H", "2a", 0.4311, 0.9776, 0.48], ["O", "2a", 0.0063, 0.6845, 0.5031], ["O", "2a", 0.3218, 0.9411, 0.4485], ["O", "2a", 0.3443, 0.5998, 0.5072], ["Cl", "2a", 0.1995, 0.7446, 0.1198], ["Cl", "2a", 0.2784, 0.3602, 0.2025]]}}, "measured": ["Measured at 153 K: a = 7.767 Å, b = 8.785 Å, c = 8.356 Å and β = 112.09° (Acta Crystallographica E, 2007; COD 2211930). The relaxed volume is 5.4% smaller. In the measured cell, the relaxed fractional coordinates put every atom but H within 0.24 Å of its measured place, and every H within 0.41 Å. A measured place of H is often rough, above all where it was found with X-rays, which hardly see H and put it too near the atom that it is bonded to."], "notes_on_the_results": {"notes": ["Its volume ends 5% smaller than in the measured structure from which it began. The calculation leaves out thermal and zero-point expansion.", "The strongest bonds, judged by their lengths, form separate C₁₀H₁₀O₃Cl₂ groups, and the shortest contact between those is H–O at 1.87 Å. Between atoms other than H it is O–O at 2.80 Å.", "No moments survive from a start with parallel spins.", "The band gap is indirect, from the zone-boundary point k = (0.5, 0, 0) to the zone-boundary point k = (0, 0, 0.5). The least direct gap lies at the zone-boundary point k = (0.5, 0, −0.5). Here k is in the reciprocal axes of the conventional cell."]}, "run_times": {"relaxation_and_ground_state": ["The learned potential PET-MAD, first guess at the structure, which DFT may not use (50 atoms): 39 s on 4 vCPUs (AMD EPYC).", "r²SCAN+rVV10 single point (50 atoms, 20 k-points, spin-polarised): 17 s on 16 vCPUs (AMD EPYC).", "r²SCAN+rVV10 relaxation, 3 runs (50 atoms): from 13 s (3×3×3 k-mesh, 2 steps) to 34 s (20 k-points, 15 steps) on 16 vCPUs, summing to 70 s.", "r²SCAN+rVV10 single point with band energies, 3 runs (50 atoms, 3×3×3 k-mesh): from 18 s (bands at 27 k-points) to 28 s (bands at 72 k-points) on 16 vCPUs (AMD EPYC), summing to 72 s.", "Together these used 45 vCPU-minutes."]}}